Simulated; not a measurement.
{"formula": "YbTcRhSi2", "space_group": "I-4m2", "property": "magnetic ground state among collinear orders", "method": {"name": "r²SCAN", "program": "dft", "known_error": "On compounds of Ce, Yb and the actinides in our tests, it told rightly whether a magnet has a net moment or is an antiferromagnet in 29 of 41, and gave moments to 30 of 43 that have no magnetic order. Its competing phases and elements may have used any of our builds. Put on one zero, their energies agreed within 0.13 meV per atom in nine of ten, but about one magnetic run in fifty ended in another state."}, "notes": ["The moments are spins alone, and a site's is that within a sphere whose radius is about 0.4 of its atom's shortest bond.", "The values with spin–orbit coupling rest on a further run, with no atom moved and the spins started along c. All the others leave it out.", "r²SCAN binds trivalent Yb too weakly, by about 0.6 eV for each Yb atom beyond its usual error, and divalent YbCl₂ by 0.4, in our tests against measurement. It also puts Yb's filled 4f levels too high, which narrows the gap of a compound of divalent Yb or closes it."], "caution": "Some of these results are doubtful; see the notes after them.", "structure": {"cell": {"a": 4.183, "c": 9.592}, "sites": [["Yb", "2a", 0, 0, 0], ["Tc", "2c", 0, 0.5, 0.25], ["Rh", "2d", 0, 0.5, 0.75], ["Si", "4e", 0, 0, 0.3682]], "relaxed_in": "r²SCAN", "starting_structure": "a calculated one from the Open Quantum Materials Database"}, "values": {"magnetic_order": "antiferromagnetic", "kind_of_order_is_decided_in_this_method": false, "net_moment_μB_per_formula_unit": 0.0, "site_moments_μB": {"Yb": [0.31, -0.31]}, "with_spin_orbit": {"sizes_of_spin_moments_μB": {"Yb": 0.2}}, "without_it_on_the_same_k_points": {"sizes_of_spin_moments_μB": {"Yb": 0.3}}, "list_of_orders": [{"order": "the ground state's order (spins opposed in half of the Yb–Yb pairs at 4.18 Å and half at 5.64 Å)", "energy_meV_per_magnetic_atom": -2.7}, {"order": "parallel spins", "energy_meV_per_magnetic_atom": 0}, {"order": "spins opposed in all of the Yb–Yb pairs at 4.18 Å and half at 5.64 Å", "energy_meV_per_magnetic_atom": 0.1}, {"order": "spins opposed in none of the Yb–Yb pairs at 4.18 Å and all at 5.64 Å", "energy_meV_per_magnetic_atom": 0.9}]}, "ground_state": {"method": "r²SCAN", "program": "dft", "energy_above_hull_meV_per_atom": 0}, "notes_on_the_results": {"notes": ["By their coarse meshes of k-points, the list's energies can be several meV off.", "The magnetic order is undecided, since the lowest states are too close to rank with confidence. The values are for one of them. Spins are opposed in half of the Yb–Yb pairs at 4.18 Å and in half at 5.64 Å. The spins form alternating (101) layers, 3.8 Å apart. DFT often gives a metal weak moments that the real one lacks, so this one's may not be real.", "This is the lowest state found from five collinear starts. The list's distances and energies, per Yb, are from rougher runs with fewer k-points, on the structure relaxed from parallel spins. With the two compared states relaxed and with the full k-points, this state lies 2.9 meV per Yb below parallel spins. The list leaves out the state without moments, which lies at +2.5.", "Spin–orbit coupling takes the ground state's density of states at the Fermi level from 1.02 to 1.84 per eV per atom. So large a change may come from a sharp peak, and is then unreliable."]}}